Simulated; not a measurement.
{"formula": "BaSr6Ca3", "space_group": "P-1", "property": "relaxed structure and formation energy", "method": {"name": "r²SCAN", "program": "dft", "known_error": "On alloys and other crystals with few anions or none in our tests, it missed measured formation enthalpies by 0.05 eV per atom and volumes by 1.5% on average. Its competing phases and elements may have used any of our builds. Put on one zero, their energies agreed within 0.13 meV per atom in nine of ten, but about one magnetic run in fifty ended in another state."}, "notes": ["A learned potential took the relaxation's first steps, and DFT finished it. No distortion of lower symmetry was looked for, except any that an order of spins or orbitals brings, so the crystal may be unstable against one.", "The hull is built from a list of measured and predicted phases of these elements, in the same method. Most of those were relaxed by a learned potential and then loosely by DFT, which in a few left the potential's cell as it was.", "The states at the Fermi level are averaged over about 0.1 eV.", "A label such as Ba1 counts that element's sites, in the structure's order.", "The formation energy is relative to bcc Ba, fcc Sr (ferromagnetic in r²SCAN, unlike the real metal; the moments lower that metal by about 8 meV per Sr atom) and fcc Ca.", "Our list of phases has no other structure of this formula, so none was compared."], "caution": "Some of these results are doubtful; see the notes after them.", "values": {"formation_energy_eV_per_atom": 0.017, "energy_above_hull_meV_per_atom": 28, "cohesive_energy_eV_per_atom": 1.89, "band_gap_eV": 0.0, "states_at_fermi_level_per_eV_per_atom": 0.99, "unenhanced_sommerfeld_coefficient_mJ_per_K2_per_mol_of_atoms": 2.34, "density_g_per_cm3": 2.43, "volume_Å3_per_atom": 53.53, "magnetic_order": "ferromagnetic", "kind_of_order_is_decided_in_this_method": false, "net_moment_μB_per_formula_unit": 0.38, "dimensions_of_bonding": 3, "is_polar": false, "nearest_neighbours_Å": {"Sr–Ca": 4.12, "Ca–Ca": 4.16, "Ba–Sr": 4.17, "Ba–Ca": 4.21}, "neighbours": {"Ba1": "6 Sr (2 at 4.17, 2 at 4.19 and 2 at 4.22 Å) and 6 Ca (2 at 4.21, 2 at 4.25 and 2 at 4.26 Å) [cuboctahedron]", "Ba2": "4 Ca (2 at 4.23 and 2 at 4.26 Å) and 8 Sr at 4.24 to 4.31 Å [cuboctahedron]", "Sr1 and Sr6": "3 Ca at 4.12 to 4.28 Å, 8 Sr at 4.13 to 4.41 Å and 1 Ba at 4.24 to 4.31 Å [cuboctahedron]", "Sr2": "3 Ca (1 at 4.18, 1 at 4.22 and 1 at 4.25 Å), 7 Sr at 4.21 to 4.28 Å and 2 Ba at 4.22 and 4.29 Å [cuboctahedron]", "Sr3, Sr4 and Sr5": "1 Ba at 4.17 to 4.25 Å, 6 Sr at 4.18 to 4.41 Å and 5 Ca at 4.18 to 4.28 Å [cuboctahedron]", "Ca1 and Ca4": "8 Sr at 4.12 to 4.27 Å, 2 Ca at 4.22 to 4.23 Å and 2 Ba at 4.23 to 4.26 Å [cuboctahedron]", "Ca2": "8 Sr (2 at 4.18, 2 at 4.24 and 4 at 4.28 Å), 2 Ca at 4.22 Å and 2 Ba at 4.26 Å [cuboctahedron]", "Ca3": "3 Ca (1 at 4.16, 1 at 4.22 and 1 at 4.23 Å), 8 Sr at 4.18 to 4.27 Å and 1 Ba at 4.21 Å [cuboctahedron]"}, "lowest_mixture_of_other_formulas": [{"formula": "Sr2Ca", "space_group": "P-3m1", "share_of_atoms": 0.877, "formation_energy_eV_per_atom": -0.01, "structure_is_from": "our own calculations"}, {"formula": "Ba13Sr2", "space_group": "P-1", "share_of_atoms": 0.115, "formation_energy_eV_per_atom": -0.022, "structure_is_from": "Alexandria"}, {"formula": "Ca", "share_of_atoms": 0.008}], "energy_above_that_mixture_meV_per_atom": 28}, "structure": {"cell": {"a": 8.514, "b": 9.342, "c": 14.699, "alpha": 96.58, "beta": 106.7, "gamma": 103.03}, "sites": [["Ba", "1a", 0, 0, 0], ["Ba", "1b", 0, 0, 0.5], ["Sr", "2i", 0.1003, 0.5911, 0.3951], ["Sr", "2i", 0.2007, 0.2034, 0.8009], ["Sr", "2i", 0.2984, 0.8035, 0.1983], ["Sr", "2i", 0.3032, 0.803, 0.7044], ["Sr", "2i", 0.3974, 0.3968, 0.0991], ["Sr", "2i", 0.4042, 0.3996, 0.5979], ["Ca", "1d", 0.5, 0, 0], ["Ca", "1f", 0.5, 0, 0.5], ["Ca", "2i", 0.0999, 0.599, 0.9016], ["Ca", "2i", 0.2007, 0.2005, 0.2987]], "relaxed_in": "r²SCAN", "before_relaxation": {"source": "a calculated one from the Alexandria database", "space_group": "P-1", "cell": {"a": 8.388, "b": 9.281, "c": 14.455, "alpha": 97.35, "beta": 106.35, "gamma": 102.87}, "sites": [["Ba", "1a", 0, 0, 0], ["Ba", "1b", 0, 0, 0.5], ["Sr", "2i", 0.101, 0.5931, 0.3962], ["Sr", "2i", 0.2007, 0.2028, 0.8023], ["Sr", "2i", 0.3001, 0.8015, 0.1997], ["Sr", "2i", 0.3029, 0.8005, 0.7046], ["Sr", "2i", 0.3985, 0.399, 0.1002], ["Sr", "2i", 0.4026, 0.3994, 0.5985], ["Ca", "1d", 0.5, 0, 0], ["Ca", "1f", 0.5, 0, 0.5], ["Ca", "2i", 0.0998, 0.6001, 0.9021], ["Ca", "2i", 0.2028, 0.2017, 0.2998]]}}, "notes_on_the_results": {"notes": ["The relaxed crystal is itself among the listed phases, one from Alexandria.", "The magnetic order is undecided, since no order with opposed spins was tried. DFT often gives a metal weak moments that the real one lacks, so this one's may not be real."]}, "run_times": {"relaxation_and_ground_state": ["The learned potential PET-MAD, first guess at the structure, which DFT may not use (20 atoms): 12 s on 4 vCPUs (AMD EPYC).", "r²SCAN single point, 4 runs (20 atoms): from 12 s (40 k-points, light settings) to 2.4 min (40 k-points, spin-polarised, light settings) on 16 vCPUs (AMD EPYC), summing to 5.3 min.", "r²SCAN relaxation, 4 runs (20 atoms): from 47 s (40 k-points, 6 steps) to 4.8 min (90 k-points, spin-polarised, 2 steps) on 16 vCPUs (AMD EPYC), summing to 11 min.", "r²SCAN single point with band energies (20 atoms, 90 k-points, bands at 154 k-points, spin-polarised): 6.1 min on 16 vCPUs (AMD EPYC).", "Together these used 6.0 vCPU-hours."]}}